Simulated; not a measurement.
{"formula": "Sr2NiRuGa6", "space_group": "C2/m", "property": "relaxed structure and formation energy", "method": {"name": "r²SCAN", "program": "dft", "known_error": "On alloys and other crystals with few anions or none in our tests, it missed measured formation enthalpies by 0.05 eV per atom and volumes by 1.5% on average. Its competing phases and elements may have used any of our builds. Put on one zero, their energies agreed within 0.13 meV per atom in nine of ten, but about one magnetic run in fifty ended in another state."}, "notes": ["The hull is built from a list of measured and predicted phases of these elements, in the same method. Most of those were relaxed by a learned potential and then loosely by DFT, which in a few left the potential's cell as it was.", "In our tests the cohesive energies of 22 transition metals missed by 0.4 eV per atom on average, and a compound carries its elements' errors in proportion.", "The states at the Fermi level are averaged over about 0.1 eV.", "A label such as Ga1 counts that element's sites, in the structure's order.", "Our list of phases has no other structure of this formula, so none was compared."], "values": {"formation_energy_eV_per_atom": -0.442, "energy_above_hull_meV_per_atom": 86, "cohesive_energy_eV_per_atom": 3.6, "band_gap_eV": 0.0, "states_at_fermi_level_per_eV_per_atom": 0.46, "unenhanced_sommerfeld_coefficient_mJ_per_K2_per_mol_of_atoms": 1.08, "density_g_per_cm3": 6.13, "volume_Å3_per_atom": 20.39, "magnetic_order": "none", "dimensions_of_bonding": 3, "is_polar": false, "nearest_neighbours_Å": {"Ni–Ga": 2.32, "Ru–Ga": 2.46, "Sr–Ga": 3.27}, "neighbours": {"Sr": "12 Ga at 3.27 to 3.70 Å, 3 Ru (1 at 3.69 and 2 at 3.80 Å) and 2 Sr at 3.78 Å", "Ni": "6 Ga (4 at 2.32 and 2 at 2.34 Å)", "Ru": "6 Ga (4 at 2.46 and 2 at 2.49 Å) and 6 Sr (2 at 3.69 and 4 at 3.80 Å)", "Ga1": "1 Ni at 2.34 Å, 1 Ru at 2.49 Å, 4 Ga (2 at 2.72 and 2 at 2.74 Å) and 4 Sr (2 at 3.27, 1 at 3.47 and 1 at 3.70 Å)", "Ga2": "1 Ni at 2.32 Å, 1 Ru at 2.46 Å, 4 Ga at 2.72 to 3.04 Å and 4 Sr at 3.35 to 3.57 Å [1 more Ga at 3.51 Å]"}, "shortest_distances_of_other_pairs_Å": {"Sr–Ni": 3.81}, "lowest_mixture_of_other_formulas": [{"formula": "SrGa2", "space_group": "P6/mmm", "share_of_atoms": 0.5, "formation_energy_eV_per_atom": -0.602, "structure_is_from": "the Materials Project"}, {"formula": "NiRu2Ga3", "space_group": "Cmmm", "share_of_atoms": 0.2, "formation_energy_eV_per_atom": -0.408, "structure_is_by_analogy": true}, {"formula": "SrNi2Ga3", "space_group": "Cmcm", "share_of_atoms": 0.2, "formation_energy_eV_per_atom": -0.506, "structure_is_by_analogy": true}, {"formula": "RuGa2", "space_group": "Fddd", "share_of_atoms": 0.1, "formation_energy_eV_per_atom": -0.439, "structure_is_from": "the Materials Project"}], "energy_above_that_mixture_meV_per_atom": 86}, "structure": {"cell": {"a": 11.419, "b": 6.063, "c": 7.169, "beta": 124.74}, "sites": [["Sr", "4i", 0.2379, 0, 0.6458], ["Ni", "2a", 0, 0, 0], ["Ru", "2d", 0, 0.5, 0.5], ["Ga", "4i", 0.2464, 0, 0.1693], ["Ga", "8j", 0.0469, 0.251, 0.8058]], "relaxed_in": "r²SCAN", "before_relaxation": {"source": "a calculated one from the Alexandria database", "space_group": "C2/m", "cell": {"a": 11.443, "b": 6.165, "c": 7.222, "beta": 124.19}, "sites": [["Sr", "4i", 0.2323, 0, 0.6438], ["Ni", "2a", 0, 0, 0], ["Ru", "2d", 0, 0.5, 0.5], ["Ga", "4i", 0.2466, 0, 0.1731], ["Ga", "8j", 0.0436, 0.2573, 0.8074]]}}, "notes_on_the_results": {"notes": ["DFT reaches this structure both by itself and after a learned potential has taken the relaxation's first steps. No distortion of lower symmetry was looked for, except any that an order of spins or orbitals brings, so the crystal may be unstable against one.", "The formation energy is relative to fcc Sr (ferromagnetic in r²SCAN, unlike the real metal; the moments lower that metal by about 8 meV per Sr atom), ferromagnetic fcc Ni, hcp Ru and α-Ga.", "No lower state came from starting with parallel or opposed spins."]}, "run_times": {"relaxation_and_ground_state": ["The learned potential PET-OMat, first guess at the structure, which DFT may not use (10 atoms): 11 s on 4 vCPUs (AMD EPYC).", "r²SCAN single point, 5 runs (10 atoms): from 11 s (196 k-points, light settings) to 38 s (48 k-points, spin-polarised) on 4 vCPUs (Intel Xeon), summing to 2.1 min.", "r²SCAN single point, 7 runs: from 11 s (10 atoms, 180 k-points, spin-polarised, light settings) to 43 s (20 atoms, 90 k-points, spin-polarised, light settings) on 16 vCPUs (Intel Xeon), summing to 3.4 min.", "r²SCAN relaxation, 2 runs (10 atoms): 6 s (72 k-points, 5 steps) and 14 s (192 k-points, 8 steps) on 16 vCPUs (Intel Xeon).", "r²SCAN single point with band energies (10 atoms, 240 k-points, bands at 334 k-points): 55 s on 16 vCPUs (Intel Xeon).", "Together these used 84 vCPU-minutes."]}}